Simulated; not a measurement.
{"formula": "P2Se3", "space_group": "P2_1/c", "property": "relaxed structure and formation energy", "method": {"name": "r²SCAN+rVV10", "program": "dft", "known_error": "On layered crystals in our tests, it missed measured formation enthalpies by 0.08 eV per atom and volumes by 1.9% on average. Its competing phases and elements may have used any of our builds. Put on one zero, their energies agreed within 0.13 meV per atom in nine of ten, but about one magnetic run in fifty ended in another state."}, "notes": ["A learned potential took the relaxation's first steps, and DFT finished it. No distortion of lower symmetry was looked for, except any that an order of spins or orbitals brings, so the crystal may be unstable against one.", "The hull is built from a list of measured and predicted phases of these elements, in the same method. Most of those were relaxed by a learned potential and then loosely by DFT, which in a few left the potential's cell as it was.", "A label such as P1 counts that element's sites, in the structure's order.", "The gap in r²SCAN+rVV10 is typically 20 to 30% too narrow, by our tests."], "structure": {"cell": {"a": 4.422, "b": 9.961, "c": 12.255, "beta": 110.57}, "sites": [["P", "4e", 0.0948, 0.1793, 0.4884], ["P", "4e", 0.3672, 0.2015, 0.7689], ["Se", "4e", 0.1653, 0.6272, 0.5941], ["Se", "4e", 0.2782, 0.0997, 0.3477], ["Se", "4e", 0.5197, 0.2065, 0.1239]], "relaxed_in": "r²SCAN+rVV10", "before_relaxation": {"source": "a guess, made by putting other elements into another crystal's structure, and relaxing or resizing it with learned potentials", "space_group": "P2_1/c", "cell": {"a": 4.776, "b": 11.112, "c": 12.221, "beta": 112.48}, "sites": [["P", "4e", 0.0703, 0.1877, 0.4941], ["P", "4e", 0.3583, 0.1967, 0.7853], ["Se", "4e", 0.1855, 0.6372, 0.578], ["Se", "4e", 0.2476, 0.1255, 0.3549], ["Se", "4e", 0.4812, 0.2205, 0.1368]]}}, "values": {"formation_energy_eV_per_atom": -0.069, "energy_above_hull_meV_per_atom": 0, "cohesive_energy_eV_per_atom": 3.11, "band_gap_eV": 1.91, "gap_is_direct": false, "least_direct_gap_eV": 2.04, "density_g_per_cm3": 3.93, "volume_Å3_per_atom": 25.27, "magnetic_order": "none", "dimensions_of_bonding": 2, "is_polar": false, "nearest_neighbours_Å": {"P–Se": 2.28}, "neighbours": {"P1": "3 Se (2 at 2.29 and 1 at 2.32 Å)", "P2": "3 Se (1 at 2.28 and 2 at 2.30 Å)", "Se1": "2 P at 2.28 and 2.29 Å (104° apart)", "Se2": "2 P at 2.29 and 2.30 Å (100° apart)", "Se3": "2 P at 2.30 and 2.32 Å (89° apart)"}, "lowest_mixture_of_other_formulas": [{"formula": "PSe", "space_group": "P2_1/c", "share_of_atoms": 0.64, "formation_energy_eV_per_atom": -0.082, "structure_is_from": "the Materials Project"}, {"formula": "P2Se7", "space_group": "P-1", "share_of_atoms": 0.36, "formation_energy_eV_per_atom": -0.041, "structure_is_by_analogy": true}], "energy_above_that_mixture_meV_per_atom": -2}, "notes_on_the_results": {"notes": ["Through its 3 Se, each P shares corners with 3 P (P–Se–P 89 to 104°).", "The strongest bonds, judged by their lengths, form layers, and the shortest contact between those is Se–Se at 3.39 Å.", "The formation energy is relative to black P (measured enthalpies usually start from red P or else from white P, which lies higher) and trigonal Se.", "Only estimates put some other structures of this formula higher, so one may still be lower. They rest on stored DFT results in the DFT code's r²SCAN and the DFT code's r²SCAN+rVV10, shifted by a fit to the scale of the DFT code's r²SCAN+rVV10. Only the shift depends on structures that a learned potential relaxed.", "No moments survive from a start with parallel spins.", "The band gap is indirect, from a point near k = (0.4, 0.04, 0.05) to a point near k = (0.09, 0.28, −0.34). The least direct gap lies at a point near k = (0.1, 0.21, −0.43). Here k is in the reciprocal axes of the conventional cell."]}, "run_times": {"relaxation_and_ground_state": ["The learned potential PET-MAD, first guess at the structure, which DFT may not use (20 atoms): 10 s on 4 vCPUs (Intel Xeon).", "r²SCAN+rVV10 single point (20 atoms, 20 k-points, spin-polarised): 11 s on 16 vCPUs (AMD EPYC).", "r²SCAN+rVV10 relaxation, 2 runs (20 atoms): 17 s (84 k-points, 2 steps) and 19 s (20 k-points, 9 steps) on 16 vCPUs (AMD EPYC).", "r²SCAN+rVV10 single point with band energies, 3 runs (20 atoms, 20 k-points): from 18 s (bands at 72 k-points) to 20 s (bands at 78 k-points) on 16 vCPUs (AMD EPYC), summing to 56 s.", "Together these used 28 vCPU-minutes."]}}